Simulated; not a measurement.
{"formula": "Sr4Cu2Al3", "space_group": "C2/m", "property": "relaxed structure and formation energy", "method": {"name": "r²SCAN", "program": "dft", "known_error": "On alloys and other crystals with few anions or none in our tests, it missed measured formation enthalpies by 0.05 eV per atom and volumes by 1.5% on average. Its competing phases and elements may have used any of our builds. Put on one zero, their energies agreed within 0.13 meV per atom in nine of ten, but about one magnetic run in fifty ended in another state."}, "notes": ["A learned potential took the relaxation's first steps, and DFT finished it. No distortion of lower symmetry was looked for, except any that an order of spins or orbitals brings, so the crystal may be unstable against one.", "The hull is built from a list of measured and predicted phases of these elements, in the same method. Most of those were relaxed by a learned potential and then loosely by DFT, which in a few left the potential's cell as it was.", "In our tests the cohesive energies of 22 transition metals missed by 0.4 eV per atom on average, and a compound carries its elements' errors in proportion.", "The states at the Fermi level are averaged over about 0.1 eV.", "A label such as Sr1 counts that element's sites, in the structure's order.", "The formation energy is relative to fcc Sr (ferromagnetic in r²SCAN, unlike the real metal; the moments lower that metal by about 8 meV per Sr atom), fcc Cu and fcc Al.", "Our list of phases has no other structure of this formula, so none was compared."], "values": {"formation_energy_eV_per_atom": -0.159, "energy_above_hull_meV_per_atom": 73, "cohesive_energy_eV_per_atom": 3.02, "band_gap_eV": 0.0, "states_at_fermi_level_per_eV_per_atom": 0.57, "unenhanced_sommerfeld_coefficient_mJ_per_K2_per_mol_of_atoms": 1.34, "density_g_per_cm3": 3.65, "volume_Å3_per_atom": 28.24, "magnetic_order": "none", "dimensions_of_bonding": 3, "is_polar": false, "nearest_neighbours_Å": {"Cu–Al": 2.55, "Sr–Cu": 3.05, "Sr–Al": 3.35}, "neighbours": {"Sr1": "4 Al (1 at 3.35, 2 at 3.48 and 1 at 3.69 Å), 3 Cu (2 at 3.40 and 1 at 3.57 Å) and 7 Sr at 3.71 to 4.19 Å", "Sr2": "2 Cu at 3.05 and 3.40 Å, 6 Al (2 at 3.43, 2 at 3.56 and 2 at 3.59 Å) and 4 Sr (1 at 3.59, 1 at 3.71 and 2 at 3.97 Å)", "Cu": "4 Al at 2.55 Å, 1 Cu at 2.92 Å and 5 Sr (1 at 3.05, 3 at 3.40 and 1 at 3.57 Å)", "Al1": "4 Cu at 2.55 Å, 2 Al at 2.67 Å and 6 Sr (4 at 3.56 and 2 at 3.69 Å)", "Al2": "2 Cu at 2.55 Å, 1 Al at 2.67 Å and 7 Sr at 3.35 to 3.59 Å"}, "energy_above_that_mixture_meV_per_atom": 73}, "structure": {"cell": {"a": 16.5, "b": 4.187, "c": 7.749, "beta": 108.28}, "sites": [["Sr", "4i", 0.2347, 0, 0.1891], ["Sr", "4i", 0.4198, 0, 0.6118], ["Cu", "4i", 0.4222, 0, 0.0517], ["Al", "2a", 0, 0, 0], ["Al", "4i", 0.0921, 0, 0.7718]], "relaxed_in": "r²SCAN", "before_relaxation": {"source": "a calculated one from the Alexandria database", "space_group": "C2/m", "cell": {"a": 16.99, "b": 4.057, "c": 7.855, "beta": 108.6}, "sites": [["Sr", "4i", 0.2343, 0, 0.1946], ["Sr", "4i", 0.4222, 0, 0.613], ["Cu", "4i", 0.4176, 0, 0.042], ["Al", "2a", 0, 0, 0], ["Al", "4i", 0.0943, 0, 0.7678]]}}, "notes_on_the_results": {"notes": ["No moments survive from a start with parallel spins. The first, coarse run had moments, which died in the relaxation."]}, "run_times": {"relaxation_and_ground_state": ["The learned potential PET-MAD, first guess at the structure, which DFT may not use (9 atoms): 14 s on 4 vCPUs (AMD EPYC).", "r²SCAN single point, 2 runs (9 atoms): 14 s (144 k-points, light settings) and 17 s (36 k-points, spin-polarised) on 4 vCPUs (AMD EPYC).", "r²SCAN single point, 2 runs (9 atoms): 11 s (144 k-points, spin-polarised, light settings) and 12 s (432 k-points) on 16 vCPUs.", "r²SCAN relaxation, 2 runs (9 atoms): 22 s (432 k-points, 5 steps) and 26 s (160 k-points, spin-polarised, 6 steps) on 16 vCPUs (AMD EPYC).", "r²SCAN single point with band energies (9 atoms, 200 k-points, bands at 282 k-points): 15 s on 16 vCPUs (AMD EPYC).", "Together these used 26 vCPU-minutes."]}}